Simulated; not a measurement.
{"formula": "Gd16Ir4In4O", "space_group": "F-43m", "property": "Mössbauer parameters", "of": {"nucleus": "193Ir"}, "method": {"name": "r²SCAN", "program": "dft", "known_error": "These runs use the DFT code's usual PAW data, as the ground state did."}, "notes": ["The hyperfine field rests on the calculated magnetic order, leaves out its orbital and dipolar parts, which can be as large, and isn't given as a value. It has hardly been tested at this nucleus, and may be several times off.", "Spin–orbit coupling is left out, which can move the gradients at and beside Gd, Ir and In. In our tests it moved some heavy elements' by next to nothing, and Bi's in Bi₂Se₃ by over half.", "The gradients are those of the magnetic state, whose order, uneven filling of the orbitals or slight distortion can give a site a gradient or an asymmetry that the structure's symmetry forbids.", "A range runs over a site's atoms, which the magnetic state makes differ.", "The remaining notes are on the crystal's structure and ground state.", "r²SCAN can choose the wrong magnetic order in a metal."], "caution": "The crystal's structure or ground state is in some doubt; see the notes after the results.", "structure": {"cell": {"a": 13.729}, "sites": [["Gd", "16e", 0.4018, 0.4018, 0.4018], ["Gd", "24f", 0.1835, 0, 0], ["Gd", "24g", 0.5581, 0.25, 0.25], ["Ir", "16e", 0.609, 0.609, 0.609], ["In", "16e", 0.1684, 0.1684, 0.1684], ["O", "4a", 0, 0, 0]], "relaxed_in": "r²SCAN", "starting_structure": "a calculated one from the Open Quantum Materials Database"}, "values": {"sites": {"Ir": {"isomer_shift_mm_per_s": {"from": 2.75, "to": 2.8}, "quadrupole_splitting_mm_per_s": {"from": 3.68, "to": 4.22}, "Vzz_1e21_V_per_m2": {"from": 23.8, "to": 27.4}, "asymmetry": {"from": 0.01, "to": 0.12}, "Vzz_axis": "along ⟨111⟩", "contact_hyperfine_field_T": null}}}, "ground_state": {"method": "r²SCAN", "program": "dft", "energy_above_hull_meV_per_atom": 2, "magnetic_order": "ferrimagnetic", "kind_of_order_is_decided_in_this_method": false}, "notes_on_the_results": {"notes": ["The parameters are for atoms at rest. Velocities are for the γ ray of 73 keV. The splitting has the sign of eQVzz, for the ground level's tabulated quadrupole moment Q of +751 mb (Stone, IAEA, INDC(NDS)-0833, 2021).", "At Ir the calculation gives a contact hyperfine field of −115.3 to +24.2 T, counted as positive along the crystal's net spin moment.", "By Löwdin's projections in the DFT code, Ir's d orbitals hold 8.10 electrons, and dxy + dx²−y² − (dxz + dyz)/2 − dz² is −0.04, with z along the axis of Vzz. These counts move charge from anions to cations, so they compare only between sites with like neighbours, and to about 0.03 electron. A positive imbalance makes Vzz more positive, but uneven p orbitals, which aren't counted, often outweigh it.", "The isomer shift is against Ir metal, from the density at the nucleus by a straight line that is fitted to the measured shifts of 7 sites. So few sites make the known error itself unsure, and five of them are complex ions, which we calculated in salts of our own choice.", "The remaining notes are on the crystal's structure and ground state.", "The magnetic order is undecided, since the lowest states are too close to rank with confidence.", "In its magnetic order, a distortion strains the crystal by up to 0.4% and shifts atoms by up to 0.05 Å, which is averaged out in the structure that is given."]}, "run_times": {"this_property": ["r²SCAN single point with electric field gradients (25 atoms, 162 k-points, spin-polarised): 12 min on 16 vCPUs (Intel Xeon).", "r²SCAN single point with electric field gradients on a coarser k-mesh as a check (25 atoms, 96 k-points, spin-polarised): 11 min on 16 vCPUs (Intel Xeon).", "r²SCAN single point (25 atoms, 6×6×6 k-mesh, spin-polarised): 15 min on 16 vCPUs (AMD EPYC).", "Together these used 10 vCPU-hours."]}}